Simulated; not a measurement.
{"formula": "Ca2MnB10", "space_group": "Pbam", "property": "relaxed structure and formation energy", "method": {"name": "r²SCAN", "program": "dft", "known_error": "On magnetic metals in our tests, it missed measured formation enthalpies by 0.08 eV per atom and volumes by 2% on average. Its competing phases and elements may have used any of our builds. Put on one zero, their energies agreed within 0.13 meV per atom in nine of ten, but about one magnetic run in fifty ended in another state."}, "notes": ["A learned potential took the relaxation's first steps, and DFT finished it. No distortion of lower symmetry was looked for, except any that an order of spins or orbitals brings, so the crystal may be unstable against one.", "The hull is built from a list of measured and predicted phases of these elements, in the same method. Most of those were relaxed by a learned potential and then loosely by DFT, which in a few left the potential's cell as it was.", "In our tests the cohesive energies of 22 transition metals missed by 0.4 eV per atom on average, and a compound carries its elements' errors in proportion.", "The states at the Fermi level are averaged over about 0.1 eV.", "A label such as B1 counts that element's sites, in the structure's order.", "Our list of phases has no other structure of this formula, so none was compared.", "r²SCAN can give a metal moments that are too large, or that the real one lacks, and can choose the wrong order."], "values": {"formation_energy_eV_per_atom": -0.412, "energy_above_hull_meV_per_atom": 58, "cohesive_energy_eV_per_atom": 5.74, "band_gap_eV": 0.0, "states_at_fermi_level_per_eV_per_atom": 0.05, "unenhanced_sommerfeld_coefficient_mJ_per_K2_per_mol_of_atoms": 0.11, "density_g_per_cm3": 3.01, "volume_Å3_per_atom": 10.33, "magnetic_order": "antiferromagnetic", "kind_of_order_is_decided_in_this_method": true, "net_moment_μB_per_formula_unit": 0.0, "dimensions_of_bonding": 3, "is_polar": false, "nearest_neighbours_Å": {"B–B": 1.68, "Mn–B": 2.15, "Ca–B": 2.85}, "neighbours": {"Ca": "20 B at 2.85 to 3.09 Å and 2 Mn at 3.17 Å", "Mn": "8 B (2 at 2.15, 4 at 2.17 and 2 at 2.20 Å) and 4 Ca at 3.17 Å", "B1": "4 B (1 at 1.69, 1 at 1.74 and 2 at 1.78 Å), 1 Mn at 2.15 Å and 4 Ca (2 at 2.95 and 2 at 2.97 Å)", "B2": "4 B (1 at 1.70, 1 at 1.76 and 2 at 1.78 Å), 1 Mn at 2.20 Å and 4 Ca (2 at 2.94 and 2 at 2.97 Å)", "B3": "5 B (1 at 1.69, 3 at 1.74 and 1 at 1.76 Å) and 4 Ca at 2.92 Å", "B4": "4 B (1 at 1.68, 1 at 1.74 and 2 at 1.78 Å), 1 Mn at 2.17 Å and 4 Ca at 2.85 to 3.09 Å"}, "shortest_distances_of_other_pairs_Å": {"Ca–Ca": 3.77}, "lowest_mixture_of_other_formulas": [{"formula": "CaB4", "space_group": "P4/mbm", "share_of_atoms": 0.577, "formation_energy_eV_per_atom": -0.466, "structure_is_from": "the Materials Project"}, {"formula": "CaB6", "space_group": "Pm-3m", "share_of_atoms": 0.269, "formation_energy_eV_per_atom": -0.477, "structure_is_from": "the Materials Project"}, {"formula": "MnB", "space_group": "Pnma", "share_of_atoms": 0.154, "formation_energy_eV_per_atom": -0.468, "structure_is_from": "the Materials Project"}], "energy_above_that_mixture_meV_per_atom": 58}, "structure": {"cell": {"a": 5.675, "b": 11.322, "c": 4.181}, "sites": [["Ca", "4g", 0.1865, 0.3596, 0], ["Mn", "2b", 0, 0, 0.5], ["B", "4h", 0.0399, 0.189, 0.5], ["B", "4h", 0.1227, 0.5432, 0.5], ["B", "4h", 0.154, 0.6981, 0.5], ["B", "8i", 0.2084, 0.1161, 0.2009]], "relaxed_in": "r²SCAN", "before_relaxation": {"source": "a calculated one from the Alexandria database", "space_group": "Pbam", "cell": {"a": 5.685, "b": 11.359, "c": 4.179}, "sites": [["Ca", "4g", 0.1881, 0.3602, 0], ["Mn", "2b", 0, 0, 0.5], ["B", "4h", 0.0396, 0.1891, 0.5], ["B", "4h", 0.123, 0.5428, 0.5], ["B", "4h", 0.1531, 0.698, 0.5], ["B", "8i", 0.2079, 0.1158, 0.2007]]}}, "notes_on_the_results": {"notes": ["The formation energy is relative to fcc Ca, antiferromagnetic δ-Mn (lower in r²SCAN than its usual form) and α-rhombohedral B.", "It has no gap, as the valence and conduction bands overlap, by at least 0.28 eV."]}, "run_times": {"relaxation_and_ground_state": ["The learned potential PET-OMat, first guess at the structure, which DFT may not use (26 atoms): 11 s on 4 vCPUs (AMD EPYC).", "r²SCAN single point (26 atoms, 32 k-points, spin-polarised): 37 s on 4 vCPUs (Intel Xeon).", "r²SCAN single point, 21 runs: from 5 s (26 atoms, 180 k-points, light settings) to 53 s (52 atoms, 105 k-points, spin-polarised, light settings) on 16 vCPUs, summing to 7.6 min.", "r²SCAN relaxation (26 atoms, 168 k-points, spin-polarised, 7 steps): 26 s on 16 vCPUs (AMD EPYC).", "r²SCAN single point with band energies, 3 runs (26 atoms, 324 k-points, spin-polarised): from 25 s (bands at 30 k-points) to 38 s (bands at 226 k-points) on 16 vCPUs (AMD EPYC), summing to 95 s.", "Together these used 2.6 vCPU-hours."]}}